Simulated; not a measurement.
{"film": "RuSi", "face": "CsCl-type RuSi(110)", "precursor": "RuCl4", "co_reactants": ["SiH2Cl2"], "about": "A calculated cycle of thermal atomic layer deposition (ALD), in growth on one face of the film itself, so it says nothing of nucleation on another material. Its values are calculated, and use a measurement only where they say so. The precursor and the process may never have been tried, and volatility wasn't calculated. * marks an adsorbed species, (g) a gas and (s) a solid. Formulas show which atoms are joined, and no multiple bonds.", "caveat": "In rev-vdW-DF2's tests of this slab with Cl, CO and an adatom, a finer k-mesh than the energies' moved an energy of adsorption by up to 0.03 eV (1.5%), a wider cell (where the site was the same) by 0.02 eV (1.1%), and more held layers by 0.04 eV (2.2%), where the percentages are of those energies' mean size. The film is taken to be this form of the crystal, though it may grow in another, or be amorphous.", "series": ["Thermal ALD on CsCl-type RuSi(110) with SiH2Cl2, in which the metal's precursor changes", "Thermal ALD on CsCl-type RuSi(110) from RuCl4, in which the co-reactant changes", "Thermal ALD from RuCl4 and SiH2Cl2, in which the film or its face changes"], "conditions": "RuCl4 at 10 Pa for 2 s, then SiH2Cl2 at 100 Pa for 10 s, each followed by 5 s in vacuum. Single RuCl4 units are in equilibrium with larger molecules, which are taken to land as such units with no barrier.", "method": {"slab": "The slab was cut from the crystal at rev-vdW-DF2's lattice (a = 2.931 Å), and is 6.3 Å thick, with its lowest 50% of atoms held and Ru and Si outermost. In rev-vdW-DF2 it had the lowest surface energy of 8 endings of 5 low-index faces that aren't polar, each in its smallest cell, at chemical potentials midway between those of the film's equilibria with its two neighbouring solids.", "dft": "Plane-wave PAW DFT in our DFT code. Each adsorbed fragment and each step was calculated alone on a slab about 11 to 14 Å wide. Learned potentials proposed poses and paths, and rev-vdW-DF2 gave the structures and the adsorbates' harmonic vibrations. r²SCAN+rVV10, optB88-vdW and RPBE are single points on those. optB88-vdW is close kin to rev-vdW-DF2, so their agreement shows little. RPBE has no dispersion, and can leave a molecule unbound on those structures, which acts as a false barrier to its landing, so its kinetics means little for bulky precursors.", "network": "The steps were listed by rule: the loss of each ligand, the scissions of small fragments, chosen transfers of H and of ligands, and the ways to volatile products. A step outside that list may be faster. A metal complex or silane that any of our cycles doses is taken only in the pose in which it lands, even where a step makes it on the face. Some have a form that is lower by 0.2 to about 2 eV, so such a step can be far too slow.", "rates": "Harmonic transition-state theory, on the adsorbates' own modes less a saddle's lowest, with those under 50 cm⁻¹ raised to that, and ideal gases with their full entropy. There's no tunnelling, and equivalent paths count once. Diffusion and a molecule's landing in its adsorbed state are assumed to have no barrier. An atom joins or leaves a solid, with no barrier, as a bare adatom. On a flat face a lone one usually lies well above the solid, so the last ligand may leave more easily at a real step or island. A metal atom can also do so with one of the face's O, as at a kink, and in a further run with one halogen. Either can give etching, which may or may not be real. Where DFT's layers of a compound film's own elements, or of Al or Zn, gather into islands, atoms also pass straight between those and the solids, which can speed etching as well as growth, though a step's values are a lone adatom's. Other atoms first have to leave theirs.", "simulation": "Our own mean-field rate equations, with 15 sites a nm² and nothing fitted to measurements, ran from the clean face for up to 100 cycles. Residues can go on building up for thousands, so even a growth that isn't marked as still changing may later fall, or stop. By-products never return, one with a metal, Si or B but no C or H leaves no faster than its vapour pressure in that functional allows (where it isn't also a reactant, and the calculated solids and 100 Pa of O2 can make it up; RPBE's is often many powers of ten above the others', and can give false etching), and the face keeps its structure. In a cycle, residues stay on top and block the face, and a solid that their chemical potentials favour is only noted. The precursor was also run by itself, on the steps that all its cycles on this face share, and once more with its metal's carbides, nitrides, oxides and phosphides free to grow and one atomic layer of the film within reach. Any carbon of its own can also become graphite, with no barrier, in a third such run, and in no other. In those three its own O, and its N except on a nitride, are crowded as its other fragments are. No other solid has a surface of its own, so the model can miss the growth of an oxide that ends a real window. The cycles ended sooner only where they repeated exactly, or were very slow to integrate. Any others are marked as still changing if their deposit varied by over 5% plus 0.005 atoms a nm² in the last 30, unless they swing. A swing's mean can depend on the time steps. The metal and each calculated compound of the film's two elements can grow, with no barrier to nucleation or to mixing, though a bare metal atom reaches a compound only through its pure solid, and one atomic layer of the earlier film can react in each cycle, or in the whole of a reactant's run by itself. Many windows rest on that depth. Si or B that nothing takes up stays adsorbed, so its dose limits itself by assumption. Bare foreign adatoms that are under 1e-20 a site name no solid, unless the face also holds islands of them, or bare carbon chains. A gas whose solids weren't calculated is assumed to have another halide's vapour pressure: RuCl3 takes RuI3's. In rev-vdW-DF2 at 300 °C, 37 pairs of one metal's like chlorides, bromides and iodides, of which at least one was under 100 Pa, differed by a mean 0.8 powers of ten (6% of the free energy of vaporisation), and Mo's and Rh's fluorides by up to 4.", "crowding": "A fragment's binding weakens as in DFT's layers of it, or of one with the same two or more atoms other than H, and steeply beyond the densest, which a small cell can make too sharp for a large ligand. Any other, and NH3, is raised by the layer's spreading pressure times its van der Waals footprint, and if it's volatile by at most its binding. Any attraction in DFT's layers is left out, unless single atoms gather into islands. A gas with a calculated vapour pressure counts as volatile above 1e-4 Pa, a sharp switch that can itself start or stop the growth. Only this cycle's own layers lend their curves, so another cycle on this face may crowd the same fragment differently. A molecule that may lie on top of the layer takes almost no room, so one that evaporates slowly can pile up past a layer. A metal complex's saddle is raised as its reactants are, and any other by the mean of its two sides. There are no hydrogen bonds between unlike species, so NH3 and H2O are hindered too much. In 5678 of our rev-vdW-DF2 calculations of a fragment or a saddle in a layer of another, made after this rule was chosen, the mean rise was 0.52 eV, and 0.80 eV by this rule, whose mean error was 0.50 eV (77% of the rises' mean size). 40% of those layers were of O, CO, Cl or F, and 75% on pure metals. A full layer can jam, since a step's products need their whole size in it, which can give a false lack of growth. Growth can be very sensitive to those sizes: making one residue 7% smaller cut one cycle's a hundredfold, and giving fragments that differ only in H their own sizes, in place of one, moved some onsets by over 200 K, in several functionals alike. The model also assumes that H crowds only H, that bare metal atoms crowd only each other, that a co-reactant's own O, N, halogen, Si, B, Al or Zn species crowd only each other (but for O beside a halide or oxide precursor), and that all the rest crowd each other. In DFT's layers those groups do crowd each other. The assumption stands in for a real layer's defects and for reactions on top of it, so the groups' amounts can add up to more than a real face holds. One further run has a single group."}, "checks_against_measurements": ["This model missed our pass mark against published processes (70% of each outcome right, and temperatures within 50 K, better than guessing their median and 75% in order). So did an earlier version, whose cases guided its changes. It ran at its own doses, on flat faces, and is fitted to no case, but wasn't built blind to any. Growth counted, self-limited or not, at any temperature that the paper tried, unless one foreign solid stayed favoured. The figures are rev-vdW-DF2's. Its new cases are too few for a pass. Of 6 processes that grew the metal, it grew it in 3, but all of those are just old cases with one more dose. In 6 that grew an oxide or a nitride, it grew no metal, but nothing else either. For 7 precursors, its temperatures of decomposition were a mean 219 K from the published ones (42% of the absolute temperature; +162 K with its sign), or 120 K (23%; +40 K) if their carbon can become graphite, against 85 K for guessing their median. Many of the published ones are only upper bounds, and one is disputed. On the old cases, which are no test of the changes, it grew the metal in 19 of the 24 that did (RPBE in 4, and rev-vdW-DF2 in 2 if every adsorbate crowds every other), and wrongly in 3 of the 11 that didn't. It was off by 78 K (16%; +58 K) in 18 lowest reported temperatures of growth, against 47 K for guessing, and by 267 K (50%; +255 K) in 8 of decomposition, or 126 K (24%; +37 K) with graphite, against 86 K. Temperatures outside 50 to 650 °C count as those ends, and without graphite 9 of the 15 precursors didn't decompose below 650 °C. Most of the processes that grew the metal burn the ligands of Ru, Rh or Ir, and none confirms the model's growth from a chloride, or of a silicide or an aluminide.", "Against the tabulated enthalpies of 26 whole reactions of 12 precursors (halides, carbonyls and RuO₄), for each molecule of precursor, the mean absolute error was 1.57 eV (47% of the mean size) in rev-vdW-DF2, 1.59 (47%) in r²SCAN+rVV10, 1.94 (57%) in optB88-vdW and 1.76 (52%) in RPBE. Every one was too far uphill in every method, so the methods' spread doesn't show this error. VASP repeated three of them in all but RPBE, and was a further 0.05 to 0.36 eV uphill (2% to 13% of the error). In rev-vdW-DF2, 93 differences between them of over 0.3 eV (5.1 on average) were 15% off, and 95% had the right sign. So rev-vdW-DF2 missed our pass mark (0.5 eV and 15%). For 3 that burn two precursors' ligands, the mean absolute error was 5.53 eV (8.9% of the mean size) in rev-vdW-DF2, 4.46 (7.1%) in r²SCAN+rVV10, 5.67 (9.1%) in optB88-vdW and 4.88 (7.8%) in RPBE. So rev-vdW-DF2 missed our pass mark (the same).", "Against 15 barriers of small molecules on Ru, Rh, Ir and NiAl, derived from measurements (three are those of functionals that match molecular beams, one of them RPBE), the mean absolute error was 0.41 eV (46% of the mean size) in rev-vdW-DF2, 0.50 (55%) in r²SCAN+rVV10, 0.35 (39%) in optB88-vdW and 0.16 (18%) in RPBE. On average rev-vdW-DF2 put the 7 from the gas 0.56 eV (77%) too low, the 5 splittings on the surface 0.29 eV (31%) too low and the 3 recombinations 0.28 eV (22%) too high. In rev-vdW-DF2, 29 differences between them of over 0.2 eV (0.87 on average) were 58% off, and 86% had the right sign. So rev-vdW-DF2 missed our pass mark (0.2 eV and 25%, with differences under 50% off and 85% right in sign). RPBE met it. Trends between faces are barely tested. No measured case had a halogen, a precursor or a large ligand, or was on Mo or a silicide.", "Against 9 binding energies of H, O and small molecules on Ru, Rh and Ir, derived from measurements, the mean absolute error was 0.33 eV (29% of the mean size) in rev-vdW-DF2, 0.49 (43%) in r²SCAN+rVV10, 0.33 (29%) in optB88-vdW and 0.29 (25%) in RPBE. In rev-vdW-DF2, all of them were too strong. RPBE's error is mostly that of NH₃ and two alkanes, which it binds too weakly or not at all. In rev-vdW-DF2, 7 differences between them of over 0.2 eV (0.61 on average) were 25% off, and 100% had the right sign. So rev-vdW-DF2 missed our pass mark (0.2 eV and 25%, with differences under 50% off and 85% right in sign). Trends between faces are barely tested. No measured case had a halogen, a precursor or a large ligand, or was on Mo or a compound."], "this_network": {"fragments": 25, "steps": {"with a saddle": 30, "with an estimated top": 2, "dropped, since a fragment of theirs falls apart by itself": 1}, "layers": 7}, "how_steps_are_given": "Each functional's list is the reaction energy and the barrier (electronic, in eV), and log10 of the rate constant per second at 200, 300 and 400 °C. All are for the bare face, and count from reactants that lie apart, so crowding changes them. A rate is the constant times each reactant's coverage, and a landing's is for one site at its dose's pressure. The bonds and the prefactor are rev-vdW-DF2's, and the prefactor goes with the electronic barrier at 300 °C. The lists of fastest steps rank only scissions, chosen transfers and desorption, and not additions or most other reverse steps, which may be faster.", "cycle": {"simulation": "rev-vdW-DF2's at 200 °C", "outcome": "self-limited growth, off the film's composition", "its last cycle's balance for each Ru atom, to two figures, without traces but with side reactions, which an endless supply of gas can make huge": "0.93 RuCl4(g) + 850 SiH2Cl2(g) → 0.5 Ru2Si3(s) + 0.11 SiCl4(g) + 5.8 SiHCl3(g) + 840 SiCl2(g) + 840 H2(g) + HCl(g)", "route": "One closed route along that cycle's net flows, for one unit of Ru2Si3. Others run beside it, so its net reaction needn't be the balance.", "net": {"reaction": "2 RuCl4(g) + 17 SiH2Cl2(g) → Ru2Si3(s) + 14 SiHCl3(g) + 10 H2(g)", "electronic energy, and free energy at 200, 300 and 400 °C with each gas at 1 bar, in eV": {"rev-vdW-DF2": [-14.27, -16.03, -16.32, -16.64], "r²SCAN+rVV10": [-14.63, -16.39, -16.68, -17.0], "optB88-vdW": [-13.36, -15.12, -15.41, -15.73], "RPBE": [-12.2, -13.96, -14.25, -14.57]}, "agreement": "The functionals agree on the sign at 300 °C, where they differ by up to 2.43 eV, or 16% of its mean size.", "by_other_methods": {"about": "Enthalpy at 298 K, partly from measurement. The gases and the solid's free atoms are in each method, in Gaussians, with rev-vdW-DF2's vibrations. The atoms condense by their elements' measured enthalpies of sublimation (CRC Handbook, 2000), and a compound forms from its elements in rev-vdW-DF2. It has no spin–orbit coupling, whose lowering of a heavy atom would put deposition further downhill. No rate or simulation uses it. Against the tabulated enthalpies of 12 reductions of gaseous halides and oxides by H₂, the mean absolute error was 0.46 eV (20% of the mean size) in ωB97M-V, 0.55 (23%) in ωB97M(2) and 0.35 (15%) in CCSD(T). So ωB97M-V missed our pass mark (0.5 eV and 15%). On the 26 reactions by which the slabs' methods were checked, the mean absolute error was 0.72 eV (21% of the mean size) in ωB97M-V, 0.85 (25%) in ωB97M(2) and 0.32 (9.4%) in CCSD(T). On the 3 that burn ligands, the mean absolute error was 1.68 eV (2.7% of the mean size) in ωB97M-V, 1.68 (2.7%) in ωB97M(2) and 0.32 (2.1%) in CCSD(T) (on the 1 that gave a value). No scored case had Rh or Ir.", "enthalpy_at_25_°C_eV": {"CCSD(T)": -16.56, "ωB97M-V": -16.46, "ωB97M(2)": -15.63}}}, "doses": [{"dose": "RuCl4", "sum": "2 RuCl4(g) + 14/3 Si* → 2 RuSi(s) + 8/3 SiCl3*", "steps": [{"step": "RuCl4(g) → RuCl4*", "times": "2", "rev-vdW-DF2": [-4.35, 0.0, 3.7, 3.7, 3.6], "r²SCAN+rVV10": [-4.6, 0.0, 3.3, 3.7, 3.6], "optB88-vdW": [-4.27, 0.0, 3.7, 3.7, 3.6], "RPBE": [-2.34, 0.0, 3.7, 3.7, 3.6]}, {"step": "RuCl4* → RuCl3* + Cl*", "times": "2", "note": "In DFT further bonds parted beyond its top.", "rev-vdW-DF2": [0.02, 0.36, 9.5, 10.1, 10.6], "r²SCAN+rVV10": [0.07, 0.35, 9.6, 10.3, 10.7], "optB88-vdW": [0.02, 0.39, 9.2, 9.9, 10.4], "RPBE": [-0.29, 9.8, 10.4, 10.8], "bonds_at_the_saddle": "Ru–Cl 2.83 Å", "log10_prefactor": 13.3}, {"step": "RuCl3* → RuCl2* + Cl*", "times": "2", "rev-vdW-DF2": [-0.17, 0.35, 9.5, 10.2, 10.6], "r²SCAN+rVV10": [-0.21, 0.35, 9.4, 10.1, 10.6], "optB88-vdW": [-0.13, 0.35, 9.5, 10.1, 10.6], "RPBE": [-0.06, 0.51, 7.8, 8.7, 9.4], "bonds_at_the_saddle": "Ru–Cl 3.47 Å", "log10_prefactor": 13.2}, {"step": "RuCl2* → RuCl* + Cl*", "times": "2", "rev-vdW-DF2": [0.56, 3.4, 5.1, 6.3], "r²SCAN+rVV10": [0.65, 0.88, 3.9, 5.5, 6.7], "optB88-vdW": [0.55, 0.89, 3.7, 5.4, 6.6], "RPBE": [0.38, 0.87, 4.0, 5.6, 6.7], "bonds_at_the_saddle": "Ru–Cl 3.66 Å", "log10_prefactor": 13.2}, {"step": "RuCl* → Ru* + Cl*", "times": "2", "rev-vdW-DF2": [0.81, 0.86, 3.4, 5.0, 6.1], "r²SCAN+rVV10": [0.69, 0.73, 4.7, 6.1, 7.0], "optB88-vdW": [0.83, 0.86, 3.4, 5.0, 6.1], "RPBE": [0.95, 0.96, 2.3, 4.1, 5.4], "bonds_at_the_saddle": "Ru–Cl 4.24 Å", "log10_prefactor": 12.5}, {"step": "Ru* → Ru(s)", "times": "2", "reaction_energy_eV": {"rev-vdW-DF2": -1.86, "r²SCAN+rVV10": -1.65, "optB88-vdW": -1.77, "RPBE": -1.63}}, {"step": "2/3 Ru(s) + Si* → 1/3 Ru2Si3(s)", "times": "3", "reaction_energy_eV": {"rev-vdW-DF2": -1.12, "r²SCAN+rVV10": -1.31, "optB88-vdW": -1.09, "RPBE": -1.26}}, {"step": "Ru2Si3(s) → 2 RuSi(s) + Si*", "reaction_energy_eV": {"rev-vdW-DF2": 0.74, "r²SCAN+rVV10": 0.75, "optB88-vdW": 0.87, "RPBE": 0.83}}, {"step": "Cl* + Si* → SiCl*", "times": "8/3", "rev-vdW-DF2": [-0.71, 0.11, 11.0, 11.2, 11.4], "r²SCAN+rVV10": [-0.86, 0.13, 10.8, 11.1, 11.2], "optB88-vdW": [-0.72, 0.08, 11.3, 11.5, 11.6], "RPBE": [-1.0, 0.05, 11.7, 11.8, 11.8], "bonds_at_the_saddle": "Si–Cl 2.49 Å", "log10_prefactor": 12.2}, {"step": "SiCl* + Cl* → SiCl2*", "times": "8/3", "rev-vdW-DF2": [-0.42, 0.13, 10.8, 11.0, 11.2], "r²SCAN+rVV10": [-0.42, 0.17, 10.4, 10.7, 10.9], "optB88-vdW": [-0.49, 0.09, 11.2, 11.4, 11.5], "RPBE": [-0.52, 0.13, 10.8, 11.0, 11.2], "bonds_at_the_saddle": "Si–Cl 2.58 Å", "log10_prefactor": 12.2}, {"step": "SiCl2* + Cl* → SiCl3*", "times": "8/3", "rev-vdW-DF2": [-0.38, 0.42, 7.9, 8.7, 9.3], "r²SCAN+rVV10": [-0.47, 0.43, 7.9, 8.7, 9.2], "optB88-vdW": [-0.44, 0.36, 8.6, 9.3, 9.7], "RPBE": [-0.43, 0.38, 8.4, 9.1, 9.6], "bonds_at_the_saddle": "Si–Cl 4.38 Å", "log10_prefactor": 12.4}]}, {"dose": "SiH2Cl2", "sum": "2 RuSi(s) + 8/3 SiCl3* + 17 SiH2Cl2(g) → Ru2Si3(s) + 14 SiHCl3(g) + 10 H2(g) + 14/3 Si*", "steps": [{"step": "SiH2Cl2(g) → SiH2Cl2*", "times": "17", "rev-vdW-DF2": [-1.69, 0.0, 4.9, 4.9, 4.8], "r²SCAN+rVV10": [-1.89, 0.0, 4.9, 4.9, 4.8], "optB88-vdW": [-1.51, 0.0, 4.9, 4.9, 4.8], "RPBE": [-0.79, 0.0, 4.9, 4.9, 4.8]}, {"step": "SiH2Cl2* → SiHCl2* + H*, with no saddle by assumption", "times": "17", "note": "Many starts of SiH2Cl2* fell apart as they relaxed on the learned potential PET-MAD, so the simulation lets it split and rejoin with no saddle, beside any path that has one. DFT didn't test that.", "reaction_energy_eV": {"rev-vdW-DF2": -0.05, "r²SCAN+rVV10": 0.0, "optB88-vdW": -0.08, "RPBE": -0.04}}, {"step": "SiHCl2* → SiHCl* + Cl*", "times": "17/3", "rev-vdW-DF2": [0.56, 0.73, 5.2, 6.5, 7.5], "r²SCAN+rVV10": [0.67, 0.78, 4.6, 6.1, 7.1], "optB88-vdW": [0.54, 0.79, 4.6, 6.1, 7.1], "RPBE": [0.67, 0.86, 3.9, 5.4, 6.5], "bonds_at_the_saddle": "Si–Cl 2.83 Å", "log10_prefactor": 13.0}, {"step": "SiHCl2* → SiCl2* + H*", "times": "34/3", "rev-vdW-DF2": [0.14, 0.44, 9.5, 10.2, 10.8], "r²SCAN+rVV10": [0.21, 0.55, 8.3, 9.2, 9.9], "optB88-vdW": [0.14, 0.46, 9.2, 10.0, 10.6], "RPBE": [0.17, 0.5, 8.9, 9.8, 10.4], "bonds_at_the_saddle": "Si–H 3.47 Å", "log10_prefactor": 14.1}, {"step": "SiHCl* → SiCl* + H*", "times": "17/3", "rev-vdW-DF2": [0.0, 10.5, 11.0, 11.3], "r²SCAN+rVV10": [-0.04, 10.4, 10.9, 11.3], "optB88-vdW": [0.09, 0.44, 9.3, 10.0, 10.5], "RPBE": [0.02, 0.37, 10.0, 10.6, 11.0], "bonds_at_the_saddle": "Si–H 3.38 Å", "log10_prefactor": 13.9}, {"step": "SiCl* → Cl* + Si*", "times": "17/3", "rev-vdW-DF2": [0.71, 0.82, 3.9, 5.4, 6.5], "r²SCAN+rVV10": [0.86, 0.99, 2.1, 4.0, 5.2], "optB88-vdW": [0.72, 0.79, 4.2, 5.7, 6.7], "RPBE": [1.0, 1.05, 1.4, 3.4, 4.7], "bonds_at_the_saddle": "Si–Cl 2.49 Å", "log10_prefactor": 12.6}, {"step": "SiCl2* + Cl* → SiCl3*", "times": "34/3", "values": "as above"}, {"step": "SiCl3* + H* → SiHCl3*, with no saddle by assumption", "times": "14", "note": "Many starts of SiHCl3* fell apart as they relaxed on the learned potential PET-MAD, so the simulation lets it split and rejoin with no saddle, beside any path that has one. DFT didn't test that.", "reaction_energy_eV": {"rev-vdW-DF2": 1.3, "r²SCAN+rVV10": 1.28, "optB88-vdW": 1.22, "RPBE": 1.13}}, {"step": "SiHCl3* → SiHCl3(g)", "times": "14", "rev-vdW-DF2": [0.39, 0.39, 12.4, 13.0, 13.1], "r²SCAN+rVV10": [0.52, 0.52, 11.0, 11.8, 12.3], "optB88-vdW": [0.43, 0.43, 12.1, 12.7, 13.0], "RPBE": [-0.53, 0.0, 13.0, 13.1, 13.1], "log10_prefactor": 16.4}, {"step": "2 RuSi(s) + Si* → Ru2Si3(s)", "reaction_energy_eV": {"rev-vdW-DF2": -0.74, "r²SCAN+rVV10": -0.75, "optB88-vdW": -0.87, "RPBE": -0.83}}, {"step": "2 H* → H2*", "times": "10", "rev-vdW-DF2": [0.1, 0.2, 10.9, 11.2, 11.5], "r²SCAN+rVV10": [0.07, 0.17, 11.2, 11.5, 11.7], "optB88-vdW": [0.12, 0.24, 10.4, 10.8, 11.2], "RPBE": [0.05, 0.16, 11.3, 11.6, 11.8], "bonds_at_the_saddle": "H–H 1.32 Å", "log10_prefactor": 12.9}, {"step": "H2* → H2(g)", "times": "10", "rev-vdW-DF2": [0.35, 0.35, 11.5, 12.1, 12.4], "r²SCAN+rVV10": [0.48, 0.48, 10.1, 10.9, 11.4], "optB88-vdW": [0.26, 0.26, 12.5, 12.8, 13.1], "RPBE": [0.13, 0.13, 13.0, 13.1, 13.1], "log10_prefactor": 15.1}]}]}, "competing_reactions": {"fastest_steps_of_each_reactant_and_ligand": {"RuCl4*": [{"step": "RuCl4* → RuCl3* + Cl*", "values": "as above"}, {"step": "RuCl4* + Si* → RuCl3* + SiCl*", "rev-vdW-DF2": [-0.69, 0.48, 7.5, 8.3, 9.0], "r²SCAN+rVV10": [-0.79, 0.46, 7.7, 8.5, 9.1], "optB88-vdW": [-0.7, 0.45, 7.8, 8.7, 9.2], "RPBE": [-1.29, 0.43, 8.0, 8.8, 9.4], "bonds_at_the_saddle": "Ru–Cl 2.41 Å, Cl–Si 2.29 Å", "log10_prefactor": 12.6}, {"step": "RuCl4* + SiH3* → RuCl3* + SiH3Cl*", "note": "Its top is the highest of several saddles.", "rev-vdW-DF2": [-0.32, 0.59, 6.7, 7.8, 8.6], "r²SCAN+rVV10": [-0.36, 0.5, 7.8, 8.6, 9.3], "optB88-vdW": [-0.28, 0.61, 6.6, 7.7, 8.4], "RPBE": [-0.77, 0.4, 8.8, 9.5, 10.0], "bonds_at_the_saddle": "Ru–Cl 3.33 Å, Cl–Si 2.11 Å", "log10_prefactor": 13.0}, {"step": "RuCl4* → RuCl4(g)", "rev-vdW-DF2": [4.35, 4.35, -27.2, -19.4, -13.9], "r²SCAN+rVV10": [4.6, 4.6, -29.9, -21.6, -15.8], "optB88-vdW": [4.27, 4.27, -26.4, -18.6, -13.2], "RPBE": [2.34, 2.34, -5.8, -1.7, 1.2], "log10_prefactor": 18.9}], "SiH2Cl2*": [{"step": "SiH2Cl2* → SiHCl2* + H*, with no saddle by assumption", "values": "as above"}, {"step": "SiH2Cl2* → SiHCl2* + H*", "rev-vdW-DF2": [-0.05, 0.29, 10.8, 11.3, 11.6], "r²SCAN+rVV10": [0.0, 0.39, 9.8, 10.4, 10.9], "optB88-vdW": [-0.08, 0.28, 10.8, 11.3, 11.7], "RPBE": [-0.04, 10.4, 10.9, 11.3], "bonds_at_the_saddle": "Si–H 3.25 Å", "log10_prefactor": 13.8}, {"step": "SiH2Cl2* → SiH2Cl* + Cl*", "rev-vdW-DF2": [0.29, 0.94, 2.9, 4.7, 5.9], "r²SCAN+rVV10": [0.38, 1.03, 1.9, 3.8, 5.2], "optB88-vdW": [0.24, 0.88, 3.5, 5.2, 6.3], "RPBE": [0.38, 1.0, 2.2, 4.1, 5.4], "bonds_at_the_saddle": "Si–Cl 2.88 Å", "log10_prefactor": 12.9}, {"step": "SiH2Cl2* → SiH2Cl2(g)", "rev-vdW-DF2": [1.69, 1.69, -1.0, 2.0, 4.2], "r²SCAN+rVV10": [1.89, 1.89, -3.2, 0.2, 2.6], "optB88-vdW": [1.51, 1.51, 0.8, 3.6, 5.5], "RPBE": [0.79, 0.79, 8.6, 10.0, 10.9], "log10_prefactor": 16.9}]}, "the_precursor_alone": {"about": "One dose and purge of the precursor on the clean face at 400 °C, in rev-vdW-DF2's simulation.", "gases_given_off_less_taken_up_per_nm2": {"Cl2(g)": 44, "RuCl4(g)": -32, "SiCl4(g)": 7.5, "RuCl3(g)": 0.031}, "left_on_each_nm2": {"Cl*": 8.2}, "doubt": "For its gases to leave at 400 °C, the model's crowding has to weaken their binding: Cl2's by at least 1.1 eV. On a real face they may stay, or react in another way.", "one_of_its_routes": "RuCl4(g) → Ru(s) + 2 Cl2(g)", "steps": [{"step": "RuCl4(g) → RuCl4*", "values": "as above"}, {"step": "RuCl4* → RuCl3* + Cl*", "values": "as above"}, {"step": "RuCl3* → RuCl2* + Cl*", "values": "as above"}, {"step": "RuCl2* → RuCl* + Cl*", "values": "as above"}, {"step": "RuCl* → Ru* + Cl*", "values": "as above"}, {"step": "2 Cl* → Cl2(g)", "times": "2", "note": "No minimum was found for Cl2*, whose pieces stand for it.", "rev-vdW-DF2": [3.25, 3.25, -19.3, -13.4, -9.3], "r²SCAN+rVV10": [3.52, 3.52, -22.2, -15.8, -11.3], "optB88-vdW": [3.24, 3.24, -19.2, -13.3, -9.2], "RPBE": [2.45, 2.45, -10.7, -6.3, -3.2], "log10_prefactor": 15.2}, {"step": "Ru* → Ru(s)", "values": "as above"}]}, "by_thermodynamics": {"about": "Each reactant's most favourable overall reaction by itself or with the film, whatever its rate, among the calculated solids and this network's gases, by rev-vdW-DF2's free energy at 300 °C.", "RuCl4": {"reaction": "RuSi(s) + RuCl4(g) → 2 Ru(s) + SiCl4(g)", "electronic energy, and free energy at 200, 300 and 400 °C with each gas at 1 bar, in eV": {"rev-vdW-DF2": [-3.69, -3.5, -3.47, -3.43], "r²SCAN+rVV10": [-3.68, -3.49, -3.46, -3.42], "optB88-vdW": [-3.74, -3.56, -3.53, -3.49], "RPBE": [-3.27, -3.08, -3.05, -3.01]}, "agreement": "The functionals agree on the sign at 300 °C, where they differ by up to 0.48 eV, or 14% of its mean size."}, "SiH2Cl2": {"reaction": "RuSi(s) + SiH2Cl2(g) → 1/2 Ru2Si3(s) + 1/2 SiCl4(g) + H2(g)", "electronic energy, and free energy at 200, 300 and 400 °C with each gas at 1 bar, in eV": {"rev-vdW-DF2": [-0.4, -0.57, -0.59, -0.62], "r²SCAN+rVV10": [-0.5, -0.53, -0.56], "optB88-vdW": [-0.39, -0.56, -0.59, -0.62], "RPBE": [-0.23, -0.4, -0.43, -0.46]}}}, "decomposition_in_the_gas": {"method": "Single points in Gaussian bases in our DFT code, on PBE0-D3(BJ) structures, for the single steps that a search with the learned potential OrbMol-v2 found likeliest. Saddles have transition-state theory's rates, and bonds that break without one a ceiling, from rejoining at every collision. The rates are for 10 Pa of the vapour in 100 Pa of N2, and are forward ones alone, so less is lost where the products rejoin. Surfaces, chains and routes of several steps aren't counted, and can be far faster. Against 5 measured rates of silanes' and aluminium alkyls' eliminations at high pressure, the rates were off by a mean factor of 18.1 in ωB97M-V, 19.8 in PBE0-D3(BJ) and 86.0 in r²SCAN-D4. As free-energy barriers, in ωB97M-V, 8 differences between them of over 0.2 eV (0.68 on average) were 29% off, and 100% had the right sign. So ωB97M-V missed our pass mark (tenfold, with differences under 50% off and 85% right in sign). No transition metal's rate was checked, nor the slowing at low pressure. These rates aren't in the simulation.", "RuCl4": {"fastest_at_400_°C": "RuCl4 → RuCl3 + Cl", "doubts": ["Some of these results are doubtful; see the notes after them."], "log10 of a ceiling on the calculated channels' forward rate per second at 200, 300 and 400 °C": {"ωB97M-V": [-10.2, -6.2, -3.5], "PBE0-D3(BJ)": [-10.6, -6.5, -3.8], "r²SCAN-D4": [-12.3, -7.9, -4.9], "ωB97M(2)": [-12.5, -8.1, -5.0], "CCSD(T)": [-9.8, -5.9, -3.2]}, "notes_on_the_results": {"doubts": ["The fastest channel, RuCl4 → RuCl3 + Cl, needs a change of spin, so its real rate may be lower by many powers of ten."]}}, "SiH2Cl2": {"fastest_at_400_°C": "SiH2Cl2 → SiHCl + HCl", "log10 of the calculated channels' forward rate per second at 200, 300 and 400 °C": {"ωB97M-V": [-18.9, -13.3, -9.4], "PBE0-D3(BJ)": [-17.4, -12.1, -8.4], "r²SCAN-D4": [-18.2, -12.7, -8.9], "ωB97M(2)": [-19.7, -14.0, -10.0], "CCSD(T)": [-19.3, -13.6, -9.7]}}}}, "simulated_growth": {"about": "Simulated every 25 °C. Growth is the metal's atoms a nm² in the last cycle, and counts from 0.15. It's unlimited, as in chemical vapour deposition, if it's over 30 or if a dose of the precursor by itself still deposits over a quarter as much after 200 to 1,900 s of it, on the shared steps, which lack any traps or routes that this cycle's add. That deposit may then still be changing, by tenfold or more. What one reactant deposits otherwise is named at about that share, and etching is a net loss of the metal. Such rates assume an endless supply of gas. Self-limited growth needn't be saturated, since the cycle may clear the residues that stop a reactant by itself. A window is where growth is self-limited, the metal's share of the deposit is within 9 at.% of the film's, the precursor doesn't go on depositing with its residues, and no foreign solid is named. One is named only if it's favoured at the end of every dose (in unlimited growth, of the precursor's), among the elements and the incomplete set of compounds, nearly all binary, that were calculated. The face also has to hold over one atom a nm² of each of its foreign elements, even if only in whole ligands, so a solid may be favoured within a window too. Of several, the one that gains most for each of its atoms is named, though another may be more stable. All four functionals put every checked deposition from a halide, a carbonyl or RuO4 too far uphill, by about half of its enthalpy's mean size, so a lack of growth, or etching, may be false even where they agree.", "doubt": "Any metal from the precursor by itself grows at this compound face's rates, though it would soon cover the face, so such growth may be false. RuCl3 (which is assumed to be as volatile as RuI3) leaves as fast as its vapour pressure in the model allows at 400 to 600 °C in rev-vdW-DF2; 375 to 600 °C in r²SCAN+rVV10; 425 to 625 °C in optB88-vdW. That rate is an upper bound, and the pressure can be several powers of ten off, so any etching, onset or end of growth there is unsure. Each functional takes free RuCl4 at its own lowest spin, with 0 unpaired electrons in rev-vdW-DF2, but 4 in r²SCAN+rVV10. On the face they all began from rev-vdW-DF2's spin, so one that favours another may bind it too weakly, by up to several tenths of an eV. In rev-vdW-DF2 at 250 to 400 °C a dose converts or removes nearly all of the main solid in the one layer within reach, so with a deeper reach it might go on.", "rev-vdW-DF2": {"outcomes": {"50 to 225 °C": "self-limited growth, off the film's composition", "250 to 350 °C": "self-limited growth, off the film's composition; a dose converts or removes nearly all of the main solid within reach, so the amounts may depend on that assumed depth", "375 to 450 °C": "unlimited growth, off the film's composition; a dose converts or removes nearly all of the main solid within reach, so the amounts may depend on that assumed depth", "475 to 650 °C": "unlimited growth, off the film's composition"}, "°C": [100, 150, 200, 250, 300, 350, 400], "Ru in a cycle": [2.0, 5.5, 7.6, 9.9, 11, 23, 44], "Si in a cycle": [3.1, 8.2, 11, 15, 16, 35, 66], "Ru from the precursor alone": [0, 0, 0.015, 0.05, 0.98, 4.9, 25]}, "r²SCAN+rVV10": {"outcomes": {"50 to 225 °C": "self-limited growth, off the film's composition", "250 to 400 °C": "self-limited growth, off the film's composition; a dose converts or removes nearly all of the main solid within reach, so the amounts may depend on that assumed depth", "425 to 525 °C": "unlimited growth, off the film's composition; a dose converts or removes nearly all of the main solid within reach, so the amounts may depend on that assumed depth", "550 to 650 °C": "unlimited growth, off the film's composition"}, "°C": [100, 150, 200, 250, 300, 350, 400], "Ru in a cycle": [2.1, 5.7, 7.3, 9.7, 10, 12, 25], "Si in a cycle": [3.1, 8.6, 11, 14, 15, 17, 38], "Ru from the precursor alone": [0, 0, 0, 0.03, 0.4, 2.0, 6.1]}, "optB88-vdW": {"outcomes": {"50 to 225 °C": "self-limited growth, off the film's composition", "250 to 350 °C": "self-limited growth, off the film's composition; a dose converts or removes nearly all of the main solid within reach, so the amounts may depend on that assumed depth", "375 to 450 °C": "unlimited growth, off the film's composition; a dose converts or removes nearly all of the main solid within reach, so the amounts may depend on that assumed depth", "475 to 650 °C": "unlimited growth, off the film's composition"}, "°C": [100, 150, 200, 250, 300, 350, 400], "Ru in a cycle": [3.7, 6.0, 7.0, 9.3, 12, 22, 37], "Si in a cycle": [5.6, 9.0, 10, 14, 19, 34, 56], "Ru from the precursor alone": [0, 0.014, 0.0058, 0.068, 1.1, 3.7, 17]}, "RPBE": {"outcomes": {"50 to 150 °C": "self-limited growth, off the film's composition", "175 to 425 °C": "self-limited growth, off the film's composition; a dose converts or removes nearly all of the main solid within reach, so the amounts may depend on that assumed depth", "450 to 500 °C": "unlimited growth, off the film's composition; a dose converts or removes nearly all of the main solid within reach, so the amounts may depend on that assumed depth", "525 to 650 °C": "unlimited growth, off the film's composition"}, "°C": [100, 150, 200, 250, 300, 350, 400], "Ru in a cycle": [3.3, 4.4, 3.1, 3.5, 3.9, 5.2, 7.1], "Si in a cycle": [4.9, 6.6, 4.6, 5.3, 5.9, 7.8, 11], "Ru from the precursor alone": [0, 0, 0, 0, 0, 0.012, 0.37]}, "rev-vdW-DF2, if every adsorbate crowds every other": {"50 to 100 °C": "no growth of RuSi", "125 to 275 °C": "self-limited growth, off the film's composition", "300 °C": "self-limited growth, off the film's composition; a dose converts or removes nearly all of the main solid within reach, so the amounts may depend on that assumed depth", "325 to 425 °C": "unlimited growth, off the film's composition; a dose converts or removes nearly all of the main solid within reach, so the amounts may depend on that assumed depth", "450 to 650 °C": "unlimited growth, off the film's composition"}, "rev-vdW-DF2, if a metal atom can join or leave the film with one halogen, as at a kink": {"50 to 175 °C": "self-limited growth, off the film's composition", "200 to 225 °C": "self-limited growth, off the film's composition; a dose converts or removes nearly all of the main solid within reach, so the amounts may depend on that assumed depth", "250 to 350 °C": "unlimited growth, off the film's composition; a dose converts or removes nearly all of the main solid within reach, so the amounts may depend on that assumed depth", "375 to 650 °C": "unlimited growth, off the film's composition"}}, "one_simulated_cycle": {"about": "Cycle 4 of rev-vdW-DF2's simulation at 200 °C, on each nm². Only the largest amounts are given.", "doses": [{"dose": "RuCl4", "gases_given_off_less_taken_up": {"RuCl4(g)": -7.0, "SiCl2(g)": 5.2, "SiCl4(g)": 0.85, "[RuCl4]2(g)": -0.26}, "left_after_its_purge": {"SiCl3*": 3.2, "Cl*": 2.9, "RuCl2*": 1.8, "SiCl2*": 0.068}, "change_in_solids": {"RuSi(s)": 7.8, "Ru2Si3(s)": -1.1}}, {"dose": "SiH2Cl2", "gases_given_off_less_taken_up": {"SiH2Cl2(g)": -6400, "H2(g)": 6400, "SiCl2(g)": 6400, "SiHCl3(g)": 44, "HCl(g)": 7.8, "SiH3Cl(g)": 0.0082}, "left_after_its_purge": {"Si*": 14}, "change_in_solids": {"RuSi(s)": -7.8, "Ru2Si3(s)": 4.8}}]}, "simulated_window_up_to_400_°C": {"rev-vdW-DF2": "none", "r²SCAN+rVV10": "none", "optB88-vdW": "none", "RPBE": "none", "agreement": "No functional has one.", "rev-vdW-DF2, if every adsorbate crowds every other": "none", "rev-vdW-DF2, if a metal atom can join or leave the film with one halogen, as at a kink": "none", "self-limited growth, without the window's other conditions": {"rev-vdW-DF2": "50 to 350 °C", "r²SCAN+rVV10": "50 to 400 °C", "optB88-vdW": "50 to 350 °C", "RPBE": "50 to 400 °C"}}}